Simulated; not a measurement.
{"material": "amorphous SiO₂/largely crystalline HfO₂ with an oxide layer of 50% Al and 50% Mg", "family": "dipole layers between amorphous silica and largely crystalline hafnia", "design": {"dopant": "Al", "codopant": "Mg", "share": 50}, "added_cations_1e14_per_cm2": {"Al": 3.63, "Mg": 3.63}, "method": "Learned potentials made this structure. NEP89 quenched the two films, and PET-MAD relaxed them, and then, with every mass set to 25 u, melted the middle of the stack at 5000 K, held it at 3200 K for 4.5 ps, cooled it to 1400 K in 9 ps and then to 100 K, and relaxed it. r²SCAN at 500 eV (PAW, Γ point, dipole correction) then relaxed it for up to 12 steps, towards 0.12 eV/Å. Atoms tagged 0 stayed where the potentials put them, and those tagged 2 moved as one body. The undoped stacks' and crystalline oxides' values were calculated beforehand in the DFT code, with the same PAW files. A threshold shift is the vacuum step of a blank, which is the same stack with a layer of HfO₂, less this stack's.", "check_against_measurements": "This method missed its check: for six elements, differences between mean shifts were 0.32 V off, where 0.25 was allowed and predicting no change gives 0.44. That supports a large change's direction, and not its size. The other quantities are unchecked. Measured with Al alone, in other stacks: +40 mV for each 10¹⁴/cm² (Suarez-Segovia et al., IEEE Electron Device Letters), and +0.12 V for 0.56 nm of its oxide (Zheng et al., IEEE Transactions on Electron Devices, 2022).", "limits": "There is no silicon channel, gate metal or fixed charge, and the layer was put at the interface by hand. The potentials have no explicit long-range electrostatics. PET-MAD's energies favour large dipoles more than r²SCAN's do, so it probably exaggerates differences between layers. The slab's free faces can set its gap. The melt's height is fixed by an assumed volume for each oxide, which the added thickness mostly repeats.", "note": "This is one small glass. Its step scatters from glass to glass by 0.6 to 1.2 V, depending on the layer, so only the mean of many is a prediction. A state's shares are as the DFT code divides it among the atoms, and another division would give other shares.", "zero_of_the_shifts": "The blank only adds HfO₂ to HfO₂, which should shift nothing, yet its vacuum step lies 0.26 ± 0.05 V from that of the stack with no layer, for an unknown cause. So the zero of these shifts is unsure by about that much, and those from the blank were mostly more negative than the measured ones.", "threshold_shift_of_all_cells_V": {"mean": -0.264, "standard_error": 0.083, "cells": 128, "mean_from_the_stack_with_no_layer": 0.0}, "r2SCAN": {"vacuum_step_hafnia_less_silica_eV": -2.361, "slab_gap_eV": 3.242, "highest_filled_state_shares": {"O": 0.94, "Si": 0.04, "Hf": 0.0, "Mg": 0.02, "Al": 0.0}, "lowest_empty_state_shares": {"O": 0.39, "Si": 0.0, "Hf": 0.61, "Mg": 0.0, "Al": 0.0}, "threshold_shift_V": 0.503, "largest_force_left_eV_per_angstrom": 0.116, "dopants": {"Al": {"effective_coordination_number": 4.55, "oxygen_bond_angstrom": 1.831, "share_of_its_oxygens_on_Si": 0.22, "share_of_its_oxygens_on_Hf": 0.72}, "Mg": {"effective_coordination_number": 4.14, "oxygen_bond_angstrom": 1.999, "share_of_its_oxygens_on_Si": 0.4, "share_of_its_oxygens_on_Hf": 0.6}}, "Si_O_Si_bridges": 41, "oxygens_on_one_Si": 14, "O_O_bonds": 0}, "structure_from_the_learned_potentials": {"cell_angstrom": [10.5, 10.5, 29.0], "elements": "O O Si O Si O O O O O Si Si O O O O O O O Si O O Si O O O O O Si O O O O Si O Si O Si O O Si O O O Si O O O Si O Si Si Si Si Si O O O O O O O O O Si Si Si Si O Si O Si Hf O O O Hf Hf O O O O O O Hf Hf O O O O O O O O O O O O O O O Hf Hf O O Hf Hf O O Hf Hf O O O Hf O O Hf Hf Hf O Hf O O O O O Hf O O Hf Hf O Hf O O O O Hf Hf O O Hf Hf O O O Mg Mg O Mg O O O Al Mg O O Al Al O Al", "tags": "000100110111100000111011001101010000010101100100101111111100111110000000112212212121222121111221222222112111122221221122112121122211211112121112111111111111111111", "positions_angstrom": [[3.497, 2.172, 6.592], [4.709, 10.22, 8.919], [0.591, 2.062, 8.954], [7.444, 2.56, 9.685], [2.102, 1.363, 6.602], [1.678, 7.81, 5.494], [0.8, 2.32, 10.52], [3.059, 0.173, 11.153], [9.574, 1.588, 8.61], [8.598, 0.33, 10.787], [6.071, 3.374, 9.49], [9.559, 9.481, 14.067], [5.461, 3.777, 10.887], [1.025, 2.388, 5.937], [9.637, 4.157, 6.685], [4.038, 8.484, 6.146], [7.383, 0.137, 8.561], [5.687, 0.768, 6.752], [5.156, 7.077, 13.72], [4.293, 4.573, 11.651], [9.822, 6.231, 10.8], [10.448, 8.305, 9.227], [4.511, 10.257, 10.526], [7.272, 6.122, 12.639], [1.365, 6.654, 7.875], [8.922, 6.267, 8.306], [8.113, 8.16, 10.258], [2.314, 7.706, 10.153], [2.509, 8.99, 6.252], [9.855, 0.556, 14.073], [2.26, 10.498, 5.727], [2.049, 10.048, 13.545], [4.19, 7.248, 8.523], [8.236, 1.189, 9.429], [9.948, 6.637, 5.959], [6.011, 10.142, 7.893], [7.526, 5.428, 6.265], [3.88, 7.363, 10.105], [5.747, 3.474, 6.667], [4.699, 8.582, 10.854], [4.978, 2.168, 7.207], [8.289, 9.26, 15.067], [2.855, 3.965, 11.24], [4.911, 2.234, 8.85], [9.001, 5.64, 6.814], [6.962, 9.253, 12.324], [5.216, 6.1, 6.627], [1.629, 1.094, 8.151], [1.512, 3.17, 11.701], [0.963, 3.523, 8.314], [4.54, 8.028, 14.871], [9.335, 7.148, 9.633], [1.725, 9.132, 14.842], [2.77, 0.701, 12.708], [8.281, 9.348, 11.383], [4.393, 6.124, 11.011], [4.721, 4.547, 13.186], [1.84, 2.015, 12.774], [6.573, 4.87, 8.72], [2.074, 9.091, 7.805], [10.026, 5.932, 14.187], [5.628, 0.585, 11.274], [0.567, 4.218, 12.468], [4.125, 1.142, 13.413], [0.356, 4.564, 14.046], [6.244, 4.941, 7.113], [4.938, 7.596, 7.155], [1.471, 7.997, 8.8], [6.199, 8.6, 7.427], [1.042, 6.544, 6.276], [1.518, 5.007, 5.992], [0.704, 3.779, 6.712], [9.786, 3.982, 19.293], [8.459, 1.93, 16.272], [6.376, 6.497, 21.69], [9.876, 3.974, 21.501], [4.901, 6.464, 17.964], [8.125, 5.381, 21.983], [8.121, 9.26, 23.436], [8.24, 10.376, 19.865], [6.375, 3.972, 21.499], [2.224, 2.614, 18.072], [2.875, 6.496, 21.692], [9.27, 4.958, 17.678], [4.625, 5.382, 21.982], [1.124, 0.134, 21.968], [8.128, 6.822, 23.503], [8.07, 6.925, 16.552], [9.874, 1.253, 21.682], [6.83, 1.731, 14.123], [4.977, 7.336, 16.254], [8.091, 2.751, 19.688], [4.645, 5.199, 19.838], [4.622, 9.261, 23.44], [4.625, 6.821, 23.506], [1.142, 4.814, 19.778], [6.372, 9.224, 21.487], [4.623, 4.008, 23.452], [9.875, 6.499, 21.681], [4.623, 1.566, 23.497], [9.875, 9.227, 21.485], [6.376, 7.971, 23.073], [2.692, 3.315, 16.2], [4.726, 10.281, 19.791], [2.875, 9.222, 21.486], [5.879, 0.27, 13.298], [6.607, 2.783, 15.703], [6.882, 4.618, 15.077], [6.539, 2.407, 17.793], [1.124, 5.382, 21.981], [9.875, 7.969, 23.068], [1.126, 4.008, 23.453], [1.124, 1.565, 23.499], [1.513, 9.873, 16.249], [2.875, 7.97, 23.073], [2.874, 1.248, 21.681], [8.096, 5.304, 19.884], [4.881, 1.138, 18.052], [9.875, 2.715, 23.081], [6.374, 2.714, 23.079], [3.075, 0.216, 17.961], [1.072, 0.775, 17.576], [8.123, 4.007, 23.455], [9.728, 3.562, 14.677], [2.873, 3.972, 21.497], [9.03, 7.91, 18.743], [1.008, 1.993, 15.96], [4.623, 0.132, 21.967], [1.12, 6.82, 23.503], [6.374, 1.249, 21.685], [6.381, 3.833, 19.391], [2.97, 4.024, 19.315], [8.124, 1.565, 23.501], [8.3, 1.312, 18.258], [10.199, 2.108, 18.527], [3.424, 4.809, 17.453], [5.191, 9.491, 14.689], [1.123, 9.26, 23.439], [2.957, 9.306, 19.398], [8.124, 0.135, 21.967], [6.624, 10.348, 17.742], [6.471, 5.12, 17.893], [8.012, 8.799, 16.962], [2.874, 2.714, 23.077], [4.524, 2.297, 16.237], [9.577, 10.186, 17.686], [0.262, 8.511, 14.56], [9.171, 6.503, 12.54], [6.487, 9.263, 19.548], [2.911, 8.038, 14.886], [6.084, 7.528, 12.006], [3.43, 7.592, 18.792], [1.761, 4.436, 14.873], [4.611, 2.611, 19.394], [9.72, 9.334, 19.51], [8.798, 5.325, 15.675], [6.513, 7.612, 18.551], [9.388, 8.879, 12.513], [8.027, 6.309, 18.303], [9.881, 1.909, 15.141], [0.979, 9.996, 19.583], [6.089, 5.518, 13.757]]}, "structure_after_r2SCAN": {"cell_angstrom": [10.5, 10.5, 29.0], "elements": "O O Si O Si O O O O O Si Si O O O O O O O Si O O Si O O O O O Si O O O O Si O Si O Si O O Si O O O Si O O O Si O Si Si Si Si Si O O O O O O O O O Si Si Si Si O Si O Si Hf O O O Hf Hf O O O O O O Hf Hf O O O O O O O O O O O O O O O Hf Hf O O Hf Hf O O Hf Hf O O O Hf O O Hf Hf Hf O Hf O O O O O Hf O O Hf Hf O Hf O O O O Hf Hf O O Hf Hf O O O Mg Mg O Mg O O O Al Mg O O Al Al O Al", "tags": "000100110111100000111011001101010000010101100100101111111100111110000000112212212121222121111221222222112111122221221122112121122211211112121112111111111111111111", "positions_angstrom": [[3.497, 2.172, 6.592], [4.709, 10.22, 8.919], [0.591, 2.062, 8.954], [7.448, 2.555, 9.688], [2.102, 1.363, 6.602], [1.678, 7.81, 5.494], [0.836, 2.274, 10.519], [3.11, 0.129, 11.142], [9.574, 1.588, 8.61], [8.62, 0.314, 10.776], [6.082, 3.37, 9.472], [9.703, 9.428, 14.032], [5.527, 3.782, 10.886], [1.025, 2.388, 5.937], [9.637, 4.157, 6.685], [4.038, 8.484, 6.146], [7.383, 0.137, 8.561], [5.687, 0.768, 6.752], [5.314, 7.004, 13.692], [4.344, 4.526, 11.664], [9.908, 6.2, 10.761], [10.448, 8.305, 9.227], [4.557, 10.207, 10.524], [7.399, 6.057, 12.59], [1.365, 6.654, 7.875], [8.922, 6.267, 8.306], [8.141, 8.115, 10.297], [2.329, 7.719, 10.151], [2.509, 8.99, 6.252], [10.032, 0.492, 14.061], [2.26, 10.498, 5.727], [2.2, 9.892, 13.493], [4.19, 7.248, 8.523], [8.236, 1.189, 9.429], [9.948, 6.637, 5.959], [6.011, 10.142, 7.893], [7.526, 5.428, 6.265], [3.885, 7.336, 10.108], [5.747, 3.474, 6.667], [4.758, 8.533, 10.846], [4.978, 2.168, 7.207], [8.449, 9.188, 15.045], [2.951, 3.813, 11.278], [4.911, 2.234, 8.85], [9.001, 5.64, 6.814], [7.046, 9.226, 12.357], [5.216, 6.1, 6.627], [1.629, 1.094, 8.151], [1.581, 3.067, 11.705], [0.963, 3.523, 8.314], [4.67, 7.924, 14.845], [9.364, 7.126, 9.627], [1.88, 8.996, 14.796], [2.83, 0.622, 12.694], [8.346, 9.332, 11.388], [4.349, 6.072, 11.011], [4.813, 4.505, 13.192], [1.836, 1.892, 12.782], [6.573, 4.87, 8.72], [2.074, 9.091, 7.805], [10.201, 5.876, 14.163], [5.676, 0.526, 11.28], [0.682, 4.169, 12.45], [4.169, 1.114, 13.413], [0.54, 4.514, 14.03], [6.244, 4.941, 7.113], [4.938, 7.596, 7.155], [1.471, 7.997, 8.8], [6.199, 8.6, 7.427], [1.042, 6.544, 6.276], [1.518, 5.007, 5.992], [0.704, 3.779, 6.712], [10.061, 3.865, 19.242], [8.702, 1.854, 16.247], [6.662, 6.325, 21.648], [10.162, 3.802, 21.458], [5.176, 6.332, 17.916], [8.411, 5.21, 21.94], [8.407, 9.089, 23.394], [8.526, 10.228, 19.821], [6.662, 3.801, 21.456], [2.507, 2.491, 18.007], [3.161, 6.324, 21.65], [9.535, 4.839, 17.63], [4.911, 5.211, 21.94], [1.41, -0.038, 21.926], [8.414, 6.65, 23.46], [8.294, 6.813, 16.513], [10.16, 1.082, 21.64], [6.948, 1.633, 14.153], [5.158, 7.253, 16.23], [8.374, 2.624, 19.652], [4.929, 5.056, 19.789], [4.909, 9.09, 23.398], [4.911, 6.649, 23.463], [1.421, 4.666, 19.745], [6.658, 9.053, 21.444], [4.909, 3.836, 23.409], [10.161, 6.328, 21.638], [4.909, 1.394, 23.455], [10.161, 9.056, 21.442], [6.662, 7.8, 23.03], [2.938, 3.225, 16.136], [4.995, 10.138, 19.748], [3.161, 9.051, 21.444], [5.924, 0.234, 13.3], [6.838, 2.714, 15.708], [7.051, 4.536, 15.022], [6.795, 2.256, 17.795], [1.41, 5.21, 21.939], [10.161, 7.798, 23.025], [1.412, 3.836, 23.411], [1.41, 1.394, 23.457], [1.734, 9.766, 16.195], [3.161, 7.799, 23.031], [3.16, 1.077, 21.638], [8.366, 5.169, 19.837], [5.129, 1.003, 18.006], [10.161, 2.544, 23.038], [6.66, 2.543, 23.036], [3.331, 0.074, 17.92], [1.346, 0.655, 17.526], [8.41, 3.836, 23.412], [9.93, 3.501, 14.678], [3.159, 3.8, 21.455], [9.322, 7.77, 18.683], [1.25, 1.897, 15.922], [4.909, -0.039, 21.924], [1.406, 6.649, 23.46], [6.66, 1.077, 21.642], [6.65, 3.691, 19.348], [3.251, 3.887, 19.256], [8.41, 1.394, 23.458], [8.579, 1.2, 18.217], [10.474, 2.004, 18.478], [3.689, 4.695, 17.406], [5.239, 9.424, 14.661], [1.409, 9.089, 23.397], [3.229, 9.165, 19.358], [8.41, -0.036, 21.925], [6.877, 10.208, 17.706], [6.741, 4.963, 17.832], [8.274, 8.683, 16.933], [3.161, 2.543, 23.034], [4.781, 2.21, 16.224], [9.856, 10.071, 17.649], [0.388, 8.436, 14.532], [9.299, 6.415, 12.514], [6.754, 9.127, 19.506], [3.036, 7.867, 14.859], [6.219, 7.483, 11.96], [3.733, 7.458, 18.785], [1.947, 4.355, 14.85], [4.868, 2.469, 19.361], [10.002, 9.195, 19.45], [8.984, 5.228, 15.632], [6.78, 7.458, 18.532], [9.495, 8.866, 12.48], [8.297, 6.186, 18.259], [10.117, 1.844, 15.118], [1.249, 9.852, 19.55], [6.234, 5.437, 13.707]]}, "run_times": ["melt and quench of 2 cells with the learned potential PET-MAD, 64 runs (162 atoms): 2,383 to 5,736 s each on 4 vCPUs (AMD EPYC, Intel Xeon).", "r²SCAN relaxation, 128 runs (162 atoms): 90 to 1,083 s each on 16 vCPUs (AMD EPYC, Intel Xeon).", "HSE06 single point, 4 runs (162 atoms): 473 to 665 s each on 16 vCPUs (AMD EPYC, Intel Xeon)."]}